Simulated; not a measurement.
{"formula": "PuAs", "space_group": "Fm-3m", "property": "altermagnetism and spin splitting", "method": {"name": "r²SCAN+rVV10", "program": "dft", "known_error": "Its classing of a given order agreed with a second analysis for all 137 antiferromagnets in our tests, so it is as sure as the calculated order and structure."}, "notes": ["The values leave out spin–orbit coupling.", "The remaining notes are on the crystal's structure and ground state.", "A partly filled 5f shell has several states in r²SCAN, and a calculation can end in one that is up to 0.1 eV per atom above the lowest, with another gap and another ranking of the magnetic orders. In our tests, r²SCAN's volumes for metals with moments on plutonium ran from 6% too small to 10% too large.", "The moments on plutonium are the spins alone, without the orbital moment, which opposes the spin and is usually as large or larger. The real moments on plutonium, and their order, may be quite different, and in many such metals they vanish. With five 5f electrons plutonium's real moment is about 1 μB at most, and with six it is zero, so a larger spin here doesn't mean a larger real moment.", "DFT can miss strong correlation in the 5f bands of plutonium, so the real states at the Fermi level may be quite different.", "r²SCAN+rVV10 can give a metal moments that are too large, or that the real one lacks, and can choose the wrong order."], "caution": "The crystal's structure or ground state is in some doubt; see the notes after the results.", "values": {"is_altermagnet": false, "largest_spin_moment_within_a_sphere_μB": 4.79}, "measured": ["Measured: ordered moment 0.58 μB (for Pu).", "Measured: ordered moment 0.75 μB (for Pu, at a low temperature, by neutron diffraction, on a single crystal)."], "structure": {"cell": {"a": 5.924}, "sites": [["Pu", "4a", 0, 0, 0], ["As", "4b", 0.5, 0.5, 0.5]], "relaxed_in": "r²SCAN+rVV10", "starting_structure": "a calculated one from the Materials Project"}, "ground_state": {"method": "r²SCAN+rVV10", "program": "dft", "energy_above_hull_meV_per_atom": 0, "magnetic_order": "antiferromagnetic"}, "notes_on_the_results": {"notes": ["In the calculated order, spins are opposed in 2/3 of the Pu–Pu pairs at 4.19 Å and in 1/3 at 5.92 Å. The real crystal's pattern can be another.", "It isn't an altermagnet, since a translation takes one spin's atoms to the other's, which makes the two spins' bands the same at every k-point. None of the orders that were searched is one.", "The remaining notes are on the crystal's structure and ground state.", "In its magnetic order, a distortion strains the crystal by up to 0.2%, which is averaged out in the structure that is given."]}}